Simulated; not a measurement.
{"formula": "Pd5SnP", "space_group": "P4/mmm", "property": "phonon-limited electrical resistivity", "method": {"name": "Harmonic phonons and their coupling to the electrons by linear response in PBEsol, with spin–orbit coupling, and then the Boltzmann equation, whose result our own script scales to the converged plasma energy", "program": "dft", "known_error": "In our tests on 16 heavy metals it gave 0.6 to 1.3 times the measured resistivities, and typically 0.85 times."}, "notes": ["The mesh of phonons stands for a supercell 12 Å wide. The electrons' smearing of 0.4 eV, with which the phonons were calculated, can hide a weak charge-density wave. For the sums over the Fermi surface, the phonons and their coupling were interpolated onto a much denser mesh.", "The resistivity that is given without an axis is the inverse of the conductivity's mean over directions, the mean free path is a mean too, and the plasma energy a root mean square.", "The mean free path isn't scaled to the converged plasma energy, and its convergence with the mesh for the Fermi surface wasn't checked. With an eighth of the points on the mesh for the Fermi surface, the resistivity comes out within 1%, and the wire's differs by under 1%. The full mesh's density of states is within 3% of the converged one. The phonons' own mesh wasn't refined. At q = (0.5, 0, 0), q = (0.5, 0, 0.5), q = (0.5, 0.5, 0) and q = (0.5, 0.5, 0.5) in the reciprocal axes of the cell that is given, where a distortion would double the primitive cell, the phonons are merely interpolated, so an instability there could be missed.", "In our tests on 19 superconductors, which were without spin–orbit coupling, λ in PBEsol missed the value inferred from experiment by a factor of 1.4 on average.", "It's in PBEsol since we don't run r²SCAN's linear response with spin–orbit coupling."], "caution": "Some of these results are doubtful; see the notes after them.", "structure": {"cell": {"a": 3.958, "c": 6.969}, "sites": [["Pd", "1a", 0, 0, 0], ["Pd", "4i", 0, 0.5, 0.2989], ["Sn", "1c", 0.5, 0.5, 0], ["P", "1b", 0, 0, 0.5]], "relaxed_in": "r²SCAN", "starting_structure": "a calculated one from the Materials Project"}, "values": {"resistivity_300K_microohm_cm": 19, "resistivity_by_axis_300K_microohm_cm": {"a": 20, "c": 17}, "resistivity_rise_300K_percent_per_K": 0.36, "resistivity_77K_microohm_cm": 3.5, "resistivity_of_8nm_wire_along_best_of_three_axes_300K_microohm_cm": 34, "current_weighted_mean_free_path_300K_nm": 9.1, "drude_lifetime_300K_fs": 13, "electronic_thermal_conductivity_by_wiedemann_franz_300K_W_per_m_K": 38, "plasma_energy_eV": 4.4, "plasma_energy_by_axis_eV": {"a": 4.3, "c": 4.7}, "root_mean_square_fermi_speed_1e6_m_per_s": 0.53, "states_of_both_spins_at_fermi_level_per_eV_per_atom": 0.41, "electron_phonon_coupling_lambda": 0.32, "transport_electron_phonon_coupling": 0.34, "phonon_energy_below_which_half_of_the_transport_coupling_lies_meV": 12, "phonon_energy_below_which_half_of_the_resistivity_at_77K_lies_meV": 10}, "ground_state": {"method": "r²SCAN", "program": "dft", "energy_above_hull_meV_per_atom": 0, "magnetic_order": "none"}, "notes_on_the_results": {"notes": ["The values aren't for the structure given, but for the one to which it relaxes again in PBEsol without spin–orbit coupling, where its volume is 2.1% smaller.", "In μΩ cm, the resistivity is 1207 times the transport coupling, λ_tr, over the square of the plasma energy in eV, times 0.96 for how fully 300 K excites the phonons, and times 0.94 for the rest: the current favours the states that scatter least, and the bands change within kT of the Fermi level. The rise with temperature and the value at 77 K are by Ziman's formula, which at 77 K lay 10 to 80% above the full Boltzmann equation in our tests.", "The wire is a square one along c, the best of three directions at right angles, whose walls scatter every electron diffusely. Wires in other directions may differ: in our two tests on cubic metals, they gave up to 7% more in NiAl, and about twice as much in ReO₃."]}, "run_times": {"this_property": ["PBEsol single point, 2 runs (7 atoms): 5 s (96 k-points) and 12 s (810 k-points) on 4 vCPUs (AMD EPYC).", "PBEsol relaxation (7 atoms, 384 k-points, 6 steps): 12 s on 4 vCPUs (AMD EPYC).", "PBEsol+SOC DFPT electron–phonon coupling with its ground state, Boltzmann resistivity and Eliashberg equations (7 atoms, 486 k-points, 18-point q-mesh, 9,216-point fine k- and q-mesh): 22 min on 60 vCPUs (Intel Xeon).", "Together these used 22 vCPU-hours."]}}